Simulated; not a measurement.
{"material": "amorphous Hf₅₇La₄₃ oxynitride with 28% N", "nominal_atomic_percent": {"Hf": 22.22, "La": 16.76, "N": 17.09, "O": 43.94}, "how_its_cells_were_made": "The learned potential PET-MAD-S 1.6 cooled 6 melts of about 100 atoms (starting temperature 4300 to 4500 K) at 95 to 99 K/ps, with its pressure corrected to DFT's, to 45% of their starting temperature, and then to 300 K in a few ps. VASP, in r²SCAN+rVV10 without spin, then relaxed each glass's atoms and volume at 0 K. Springs kept the hot anions from pairing. So fast a quench leaves more disorder than a real glass has, and the composition may really crystallise or unmix.", "cells": 6, "density": {"method": "The volume that VASP's r²SCAN+rVV10 gave after the learned potential's quench.", "known_error": "It was 4% from the measured density (root mean square) in 45 oxide glasses and dense films.", "g_per_cm3": 7.99}, "thermal_conductivity": {"method": "Calculated by the harmonic theory of Allen and Feldman, in r²SCAN+rVV10 without spin, by our plane-wave PAW DFT code. That relaxed each cell's atoms again at its volume, to 0.003 eV/Å, and found its force constants by perturbation theory, at 500 eV and Γ. They were interpolated to 4×4×4 wavevectors, with the long-ranged forces of the Born charges. A mode's diffusivity sums its couplings to the others by the heat flux, and we gave that sum's delta function a Gaussian's standard deviation of 0.92 to 0.95 meV, which is four spacings of the lower half of the modes. The modes have Bose–Einstein statistics, and the structure is frozen at every temperature. Anharmonicity, the long free paths of sound waves, any electrons' heat and a film's interfaces are left out.", "known_error": "It usually reads low, and it failed its check on films. For about 55 bulk oxide glasses at room temperature, it gave a median 0.8 of the measured value, and 0.65 to 1.1 for eight in ten. About a quarter of those were measured as diffusivities, which we multiplied by our own heat capacities. For 19 oxide and nitride films the median was 0.8 too, but that range was 0.5 to 1.6, and it predicted the changes between one laboratory's films no better than assuming none. In–Zn and In–Ga–Zn oxides read 0.45 to 0.75, and no oxide of Hf or Zr could be checked. Other temperatures are nearly unchecked, and the cold values can be much lower still, as Si₃N₄'s was at 100 K.", "numerical_tests": "In tests on three to fourteen oxide cells each, other k-points, a higher cutoff or HSE06 moved the value at 300 K by under 2%. Twice the atoms moved Al₂O₃'s by 2%, and SiO₂'s by −1 ± 8%. VASP's force constants, with our own sum, agreed within 3% in two cells.", "cautions": ["Some of these results are doubtful; see the notes after them."], "at_300_k_w_per_m_k": 0.717, "its_standard_error_over_the_cells": 0.01, "by_cell_at_300_k_w_per_m_k": {"1": 0.671, "2": 0.748, "3": 0.691, "4": 0.735, "5": 0.731, "6": 0.727}, "thermal_diffusivity_at_300_k_mm2_per_s": 0.326, "by_temperature_w_per_m_k": {"100 K": 0.394, "150 K": 0.52, "200 K": 0.61, "250 K": 0.673, "300 K": 0.717, "400 K": 0.77, "500 K": 0.799, "600 K": 0.816}, "notes_on_the_results": {"cautions": ["In cell 4, the Bragg reflections are near or over our limit for a glass, so there may be some crystalline order.", "In cell 2, some interpolated modes away from Γ are imaginary, and are left out."]}}, "minimum_thermal_conductivity": {"method": "Cahill and Pohl's formula, for comparison, with the speeds of sound from Voigt's averages of VASP's r²SCAN+rVV10 elastic constants. For those a learned potential proposed how the ions follow a strain.", "known_error": "For about 75 oxides and nitrides, the value at 300 K was a median 1.0 times the measured one, and 0.7 to 1.6 for eight in ten. Such cells' Young's moduli average about a fifth under the measured ones, so the speeds are probably a tenth low.", "longitudinal_and_transverse_speeds_km_per_s": [4.47, 2.26], "at_300_k_w_per_m_k": 0.76, "at_high_temperature_w_per_m_k": 0.82}, "thermodynamics": {"method": "Our harmonic sums over the same r²SCAN+rVV10 modes of our DFT code, at constant volume.", "known_error": "They weren't checked against measurements. They leave out anharmonicity, expansion, the glass transition and the configurational entropy.", "heat_capacity_j_per_g_k": {"100 K": 0.132, "150 K": 0.186, "200 K": 0.227, "250 K": 0.255, "300 K": 0.276, "400 K": 0.301, "500 K": 0.315, "600 K": 0.323}, "vibrational_entropy_at_300_k_j_per_k_and_mole_of_atoms": 23.5, "zero_point_energy_mev_per_atom": 59.1}, "vibrations": {"method": "Our sums over the same harmonic r²SCAN+rVV10 modes and Allen–Feldman diffusivities of our DFT code, with the cells pooled. A participation ratio is 1 where all atoms share a mode's energy equally.", "known_error": "They weren't checked against measurements. In four cells of various glasses, VASP's wavenumbers agreed within about 5 cm⁻¹ (root mean square). So small a cell describes the lowest band poorly, and overstates a localised mode's participation ratio.", "columns": ["per cent of the modes", "their mean diffusivity in mm²/s", "per cent of the conductivity at 300 K", "their mean participation ratio at Γ", "per cent of the infrared intensity at Γ, by the Born charges of every cell"], "by_wavenumber_per_cm": {"0 to 50": [3.0, 0.681, 7.9, 0.21, 0.3], "50 to 100": [11.0, 0.444, 18.5, 0.26, 1.1], "100 to 150": [12.5, 0.38, 17.7, 0.29, 2.4], "150 to 200": [10.2, 0.302, 11.1, 0.32, 4.6], "200 to 250": [8.3, 0.204, 5.9, 0.33, 7.7], "250 to 300": [7.0, 0.231, 5.4, 0.28, 15.3], "300 to 350": [7.1, 0.285, 6.4, 0.28, 18.9], "350 to 400": [7.4, 0.305, 6.7, 0.29, 14.1], "400 to 450": [6.4, 0.303, 5.4, 0.28, 8.4], "450 to 500": [6.1, 0.315, 4.9, 0.26, 7.9], "500 to 550": [5.8, 0.298, 4.0, 0.26, 5.8], "550 to 600": [4.7, 0.298, 3.0, 0.25, 5.3], "600 to 650": [3.1, 0.279, 1.7, 0.22, 3.3], "650 to 700": [2.5, 0.208, 0.9, 0.17, 1.4], "700 to 750": [2.4, 0.133, 0.5, 0.12, 1.7], "750 to 800": [1.6, 0.058, 0.1, 0.07, 0.8], "800 to 850": [0.6, 0.02, 0.0, 0.03, 0.4], "850 to 900": [0.2, 0.027, 0.0, 0.02, 0.3], "900 to 950": [0.1, 0.023, 0.0, 0.02, 0.1]}}, "dielectric_response": {"method": "Perturbation theory in r²SCAN+rVV10 by our DFT code, on a shifted 2×2×2 mesh, with the ions' part from the harmonic modes at Γ. One soft mode can dominate that part in a cell, so these are medians over every cell.", "known_error": "These weren't themselves checked against measurements. In 356 oxide cells both constants were a median 2% above those of a method in VASP, whose static constant erred by about 25% against measured oxides. That one was 1.6 to 1.8 times too high for five of nine films with much La or Zr, and only 0.4 to 0.6 of the four highest measured constants, those of Nb₂O₅, SrTa₂O₆, LaLuO₃ and a bismuth borate.", "electronic_dielectric_constant": 5.01, "static_dielectric_constant": 24.6, "mean_born_charges_e": {"Hf": 4.6, "La": 4.22, "N": -3.19, "O": -2.7}}, "run_times": ["r²SCAN+rVV10 relaxation, perturbation theory with a field and Allen–Feldman sums in our DFT code, 6 runs (100 to 103 atoms): 845 to 1,214 s each on 16 vCPUs (AMD EPYC)."]}